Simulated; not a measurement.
{"formula": "MnFeB2", "space_group": "Amm2", "property": "surface energy and work function", "of": {"face": "(1 1 1)", "terminations": ["B, with Mn at 0.17 Å beneath it as cut", "B, with Fe at 0.16 Å beneath it as cut"]}, "method": {"name": "r²SCAN on a slab", "program": "dft", "known_error": "In our r²SCAN tests on four faces of Fe and Ni, work functions were 0.25 to 1.0 eV too low, and Fe's mean surface energy matched measurement; other magnets' are untested."}, "notes": ["The slab was started in the crystal's magnetic order, and no other was tried at the face.", "The surface stress is rough: in our test on one face of a metal, it went from 0.8 to 1.9 N/m with the mesh and the thickness.", "The moments are sizes, for each element's outermost atoms, however deep those lie. Each is within a sphere whose radius is about 0.4 of its atom's shortest bond, so a change in that bond at the face changes the value by that alone.", "The cut breaks 18.2 Fe–B (2.17 to 2.20 Å), 18.2 Mn–B (2.18 to 2.21 Å), 18.2 Mn–Fe (2.61 to 2.69 Å), 12.1 Mn–Mn (2.93 to 2.96 Å), 6.1 B–B (1.78 Å) and 6.1 Fe–Fe (2.93 Å) bonds per nm², for the two new faces together.", "The slab's two sides differ, so its energy and stress are their means, and any pair of numbers is in the order of the terminations.", "The slab is bare and stoichiometric. A learned potential (PET-OMat) chose its cut and starting positions, from which r²SCAN relaxed it, with its middle held. A reconstruction may have been missed, and no other thickness was tried.", "The remaining notes are on the crystal's structure and ground state.", "r²SCAN can give a metal moments that are too large, or that the real one lacks, and can choose the wrong order."], "values": {"mean_surface_energy_J_per_m2": 2.3, "work_function_eV": [4.82, 5.03], "mean_tensile_surface_stress_averaged_over_directions_N_per_m": 4.6, "outer_atoms_move_out_from_slab_middle_A": [{"B": -0.05}, {"B": -0.06}], "moment_within_spheres_of_topmost_atoms_μB": [{"Mn": 2.92, "Fe": 1.96}, {"Mn": 2.41, "Fe": 2.32}], "their_moment_within_spheres_in_the_crystal_μB": [{"Mn": 2.47, "Fe": 2.06}, {"Mn": 2.47, "Fe": 2.06}]}, "structure": {"cell": {"a": 2.928, "b": 2.962, "c": 7.656}, "sites": [["Mn", "2a", 0, 0, 0], ["Fe", "2b", 0.5, 0, 0.295], ["B", "2a", 0, 0, 0.7144], ["B", "2b", 0.5, 0, 0.5823]], "relaxed_in": "r²SCAN", "starting_structure": "a calculated one, made by putting other elements into a structure from the Materials Project or the Crystallography Open Database and relaxing it with the learned potential PET-OMat", "slab": {"atoms": 24, "thickness_A": 12.1, "surface_cell": {"a": 4.1, "b": 4.17, "gamma": 104.9}}}, "ground_state": {"method": "r²SCAN", "program": "dft", "energy_above_hull_meV_per_atom": 0, "magnetic_order": "ferromagnetic"}, "run_times": {"this_property": ["The learned potential PET-OMat, first guess at the structure, which DFT may not use (4 atoms): 12 s on 4 vCPUs (Intel Xeon).", "The learned potential PET-OMat, screening and relaxations of candidate slabs, 3 runs (at most 96 atoms): from 23 s (1 face) to 77 s (12 faces) on 16 vCPUs, summing to 2.2 min.", "r²SCAN relaxation in a fixed cell, 2 runs (spin-polarised, cell with vacuum): 55 s (16 atoms, 169 k-points, 4 steps) and 82 s (24 atoms, 81 k-points, 5 steps) on 16 vCPUs.", "r²SCAN single point, 3 runs (spin-polarised): from 19 s (4 atoms, 8,303 k-points) to 2.0 min (24 atoms, 182 k-points, cell with vacuum) on 16 vCPUs, summing to 3.5 min.", "r²SCAN single point (4 atoms, 6,006 k-points, spin-polarised): 50 s on 16 vCPUs (Intel Xeon).", "r²SCAN single point, 2 runs (spin-polarised): 60 s (4 atoms, 6,137 k-points) and 95 s (12 atoms, 361 k-points, cell with vacuum) on 4 vCPUs (Intel Xeon).", "r²SCAN relaxation in a fixed cell (12 atoms, 169 k-points, spin-polarised, cell with vacuum, 7 steps): 20 s on 16 vCPUs (AMD EPYC).", "Together these used 2.6 vCPU-hours.", "These runs were for 3 cuts of its faces together."]}}